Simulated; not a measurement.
{"material": "amorphous Si₅₀Al₂₉Hf₂₁ oxide", "nominal_atomic_percent": {"Al": 10.16, "Hf": 7.36, "O": 64.97, "Si": 17.51}, "how_its_cells_were_made": "The learned potential PET-MAD-S 1.6 cooled 6 melts of about 98 atoms (starting temperature 3700 to 4500 K) at 81 to 99 K/ps, with its pressure corrected to DFT's, to 45% of their starting temperature, and then to 300 K in a few ps. VASP, in r²SCAN+rVV10 without spin, then relaxed each glass's atoms and volume at 0 K. Springs kept the hot anions from pairing. So fast a quench leaves more disorder than a real glass has, and the composition may really crystallise or unmix.", "cells": 6, "density": {"method": "The volume that VASP's r²SCAN+rVV10 gave after the learned potential's quench.", "known_error": "It was 4% from the measured density (root mean square) in 45 oxide glasses and dense films.", "g_per_cm3": 3.99}, "thermal_conductivity": {"method": "Calculated by the harmonic theory of Allen and Feldman, in r²SCAN+rVV10 without spin, by our plane-wave PAW DFT code. That relaxed each cell's atoms again at its volume, to 0.003 eV/Å, and found its force constants by perturbation theory, at 500 eV and Γ. They were interpolated to 4×4×4 wavevectors, with the long-ranged forces of the Born charges. A mode's diffusivity sums its couplings to the others by the heat flux, and we gave that sum's delta function a Gaussian's standard deviation of 1.4 to 1.5 meV, which is four spacings of the lower half of the modes. The modes have Bose–Einstein statistics, and the structure is frozen at every temperature. Anharmonicity, the long free paths of sound waves, any electrons' heat and a film's interfaces are left out.", "known_error": "It usually reads low, and it failed its check on films. For about 55 bulk oxide glasses at room temperature, it gave a median 0.8 of the measured value, and 0.65 to 1.1 for eight in ten. About a quarter of those were measured as diffusivities, which we multiplied by our own heat capacities. For 19 oxide and nitride films the median was 0.8 too, but that range was 0.5 to 1.6, and it predicted the changes between one laboratory's films no better than assuming none. In–Zn and In–Ga–Zn oxides read 0.45 to 0.75, and no oxide of Hf or Zr could be checked. Other temperatures are nearly unchecked, and the cold values can be much lower still, as Si₃N₄'s was at 100 K.", "numerical_tests": "In tests on three to fourteen oxide cells each, other k-points, a higher cutoff or HSE06 moved the value at 300 K by under 2%. Twice the atoms moved Al₂O₃'s by 2%, and SiO₂'s by −1 ± 8%. VASP's force constants, with our own sum, agreed within 3% in two cells.", "cautions": ["Some of these results are doubtful; see the notes after them."], "at_300_k_w_per_m_k": 0.747, "its_standard_error_over_the_cells": 0.02, "by_cell_at_300_k_w_per_m_k": {"1": 0.725, "2": 0.733, "3": 0.685, "4": 0.729, "5": 0.829, "6": 0.781}, "thermal_diffusivity_at_300_k_mm2_per_s": 0.366, "by_temperature_w_per_m_k": {"100 K": 0.353, "150 K": 0.498, "200 K": 0.606, "250 K": 0.686, "300 K": 0.747, "400 K": 0.831, "500 K": 0.883, "600 K": 0.916}, "notes_on_the_results": {"cautions": ["In cell 3, some interpolated modes away from Γ are imaginary, and are left out."]}}, "minimum_thermal_conductivity": {"method": "Cahill and Pohl's formula, for comparison, with the speeds of sound from Voigt's averages of VASP's r²SCAN+rVV10 elastic constants. For those a learned potential proposed how the ions follow a strain.", "known_error": "For about 75 oxides and nitrides, the value at 300 K was a median 1.0 times the measured one, and 0.7 to 1.6 for eight in ten. Such cells' Young's moduli average about a fifth under the measured ones, so the speeds are probably a tenth low.", "longitudinal_and_transverse_speeds_km_per_s": [5.58, 3.24], "at_300_k_w_per_m_k": 1.1, "at_high_temperature_w_per_m_k": 1.2}, "thermodynamics": {"method": "Our harmonic sums over the same r²SCAN+rVV10 modes of our DFT code, at constant volume.", "known_error": "They weren't checked against measurements. They leave out anharmonicity, expansion, the glass transition and the configurational entropy.", "heat_capacity_j_per_g_k": {"100 K": 0.184, "150 K": 0.29, "200 K": 0.379, "250 K": 0.453, "300 K": 0.512, "400 K": 0.599, "500 K": 0.655, "600 K": 0.692}, "vibrational_entropy_at_300_k_j_per_k_and_mole_of_atoms": 15.3, "zero_point_energy_mev_per_atom": 93.1}, "vibrations": {"method": "Our sums over the same harmonic r²SCAN+rVV10 modes and Allen–Feldman diffusivities of our DFT code, with the cells pooled. A participation ratio is 1 where all atoms share a mode's energy equally.", "known_error": "They weren't checked against measurements. In four cells of various glasses, VASP's wavenumbers agreed within about 5 cm⁻¹ (root mean square). So small a cell describes the lowest band poorly, and overstates a localised mode's participation ratio.", "columns": ["per cent of the modes", "their mean diffusivity in mm²/s", "per cent of the conductivity at 300 K", "their mean participation ratio at Γ", "per cent of the infrared intensity at Γ, by the Born charges of every cell"], "by_wavenumber_per_cm": {"0 to 100": [6.2, 0.682, 17.7, 0.2, 0.3], "100 to 200": [13.1, 0.463, 24.9, 0.37, 1.7], "200 to 300": [13.3, 0.378, 19.1, 0.43, 3.5], "300 to 400": [13.1, 0.331, 14.8, 0.43, 6.5], "400 to 500": [11.5, 0.28, 9.5, 0.4, 11.5], "500 to 600": [9.1, 0.248, 5.7, 0.33, 8.5], "600 to 700": [6.8, 0.217, 3.0, 0.26, 7.8], "700 to 800": [6.4, 0.198, 2.0, 0.22, 9.8], "800 to 900": [5.0, 0.149, 0.9, 0.14, 10.7], "900 to 1000": [5.7, 0.156, 0.8, 0.14, 15.0], "1000 to 1100": [5.8, 0.214, 0.9, 0.14, 15.3], "1100 to 1200": [3.7, 0.249, 0.5, 0.1, 9.0], "1200 to 1300": [0.3, 0.097, 0.0, 0.04, 0.4]}}, "dielectric_response": {"method": "Perturbation theory in r²SCAN+rVV10 by our DFT code, on a shifted 2×2×2 mesh, with the ions' part from the harmonic modes at Γ. One soft mode can dominate that part in a cell, so these are medians over every cell.", "known_error": "These weren't themselves checked against measurements. In 356 oxide cells both constants were a median 2% above those of a method in VASP, whose static constant erred by about 25% against measured oxides. That one was 1.6 to 1.8 times too high for five of nine films with much La or Zr, and only 0.4 to 0.6 of the four highest measured constants, those of Nb₂O₅, SrTa₂O₆, LaLuO₃ and a bismuth borate.", "electronic_dielectric_constant": 2.75, "static_dielectric_constant": 7.23, "mean_born_charges_e": {"Al": 2.82, "Hf": 4.43, "O": -1.82, "Si": 3.29}}, "run_times": ["r²SCAN+rVV10 relaxation, perturbation theory with a field and Allen–Feldman sums in our DFT code, 6 runs (97 to 103 atoms): 416 to 533 s each on 16 vCPUs (AMD EPYC)."]}